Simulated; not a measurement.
{"step": "SiH4* → SiH3* + H*", "covered_by": "N(CH3)2*, 6 in the cell, or 3.9 a nm²", "face": "NbSi₂(10-12)", "about": "Part of a network of reactions for the thermal atomic layer deposition of NbSi2 on itself. The slab was cut from the crystal at rev-vdW-DF2's lattice (a = 4.810, c = 6.607 Å), and is 7.6 Å thick, with its lowest 52% of atoms held and Si outermost. In rev-vdW-DF2 it had the lowest surface energy, by only 1 to 3%, of 24 endings of 6 low-index faces that aren't polar, each in its smallest cell, at chemical potentials midway between those of the film's equilibria with its two neighbouring solids. In rev-vdW-DF2's tests of this slab with Cl, CO and an adatom, a finer k-mesh than the energies' moved an energy of adsorption by up to 0.006 eV (0.5%), a wider cell (where the site was the same) by 0.01 eV (1.0%), and more held layers by 0.03 eV (2.5%), where the percentages are of those energies' mean size.", "method": "Plane-wave PAW DFT in our DFT code. rev-vdW-DF2 made the structures and vibrations, from starts that learned potentials proposed, and r²SCAN+rVV10, optB88-vdW and RPBE are single points on those structures. optB88-vdW is close kin to rev-vdW-DF2, so their agreement shows little. RPBE has no dispersion, so it binds large fragments too weakly, to the slab and to each other. A star marks what is adsorbed. Energies are electronic, with no zero-point energy unless they say so. PET-MAD ran with D3 dispersion. The slab is Nb27Si60, with its lowest 45 atoms held, in a cell of 1.53 nm² by 25 Å, with a dipole correction. Its k-mesh is 2×2 shifted for structures and 3×3 shifted for energies, which are extrapolated from a Gaussian smearing of 0.2 eV. Each energy had a search for lower electronic states. rev-vdW-DF2's also tested for a magnet, and the other methods have spin only where it found one. In a bond or a structure the slab's atoms are marked (s) and the layer's (l), and z is from the slab's highest atom under the layer alone. Atoms count as bonded within 1.22 times the sum of their covalent radii plus 0.1 Å, and hollows of different stacking aren't told apart. Wavenumbers are with the slab held still, so by the reduced mass the stretch of a bond to one of its atoms is too low, by up to about half where that atom is much the lighter. The layer is held still too, so the stretch of a heavy atom's bond to one of its light atoms can be several times too low. The layer's copies are spectators, and whatever the equation names is added to them. Every structure has that same count, which stay whole on the slab but are arranged anew, and its energy is taken against the layer alone, as its own search arranged it, which needn't be the lowest way. What is added can squeeze the spectators into the rest of a small cell, which can cost more than on a wide face at this coverage. Only a metal atom that is added, bare or in a complex, may bond to spectators, and not if one of its ligands is their like. Any other bond to one counts as another species, and so as another step. Whether such a layer would form, or last at a process's temperature, isn't tested here. Each reactant and product is at its lowest found, in a cell of its own with the whole layer. But SiH4* was sought by landing the free molecule, so a lower form may lie behind a barrier. A path may pass through such a form, and the values still count from the given one.", "the_layer_alone_in_rev-vdW-DF2": {"copies_by_their_bonds": {"N to 1 Nb and 1 Si": 3, "N to 1 Si": 3}}, "search": "The learned potential PET-MAD began 18 scans and 40 guesses with the bonds half made, tried tops in 64 further arrangements of the spectators, and refined the lowest. DFT tried 3 of its lowest paths, and a lower one may exist. Moves between sites, of the spectators too, are taken to be faster than the step.", "known_errors": ["Against 15 barriers of small molecules on Ru, Rh, Ir and NiAl, derived from measurements (three are those of functionals that match molecular beams, one of them RPBE), the mean absolute error was 0.41 eV (46% of the mean size) in rev-vdW-DF2, 0.50 (55%) in r²SCAN+rVV10, 0.35 (39%) in optB88-vdW and 0.16 (18%) in RPBE. On average rev-vdW-DF2 put the 7 from the gas 0.56 eV (77%) too low, the 5 splittings on the surface 0.29 eV (31%) too low and the 3 recombinations 0.28 eV (22%) too high. In rev-vdW-DF2, 29 differences between them of over 0.2 eV (0.87 on average) were 58% off, and 86% had the right sign. So rev-vdW-DF2 missed our pass mark (0.2 eV and 25%, with differences under 50% off and 85% right in sign). RPBE met it. Trends between faces are barely tested. No measured case had a halogen, a precursor or a large ligand, or was on Mo or a silicide.", "That check is of clean faces. Among spectators only two values were checked, water's binding among O on Ru and CO's barrier to burning among O on Rh (with 0.44 of a layer, against the measured 0.5), and the mean absolute error was 0.18 eV (20% of the mean size) in rev-vdW-DF2, 0.33 (37%) in r²SCAN+rVV10, 0.18 (21%) in optB88-vdW and 0.27 (30%) in RPBE. These are too few for a pass.", "A lower arrangement may exist. A fragment that is no step's reactant has seldom had such a start.", "Of 161 random states and tops on covered faces, a search twice as long from another seed found one lower by over 0.1 eV for 29 (18%), by 1.12 eV at most, and only a higher one for 25. It found one for 1 of the 2 that had none.", "In 14 random cases with no spin in the narrower cells, VASP's r²SCAN+rVV10 gave the saddles' heights over their two ends within 0.008 eV of this program's on average (1.0% of their mean size), and 0.04 eV at worst."], "outcome": "The top is a saddle that was converged on DFT's forces, with a negative curvature along its mode. DFT relaxations from its two sides gave the structures before and after it. Those could stop at 0.05 eV/Å, so either may be a shelf and no true minimum.", "top_above_the_reactants_eV": {"covered": {"rev-vdW-DF2": 0.0, "r²SCAN+rVV10": 0.0, "optB88-vdW": 0.0, "RPBE": 0.01, "range": "0.01 eV, of values near zero (0.00 eV without RPBE)"}, "clean": {"rev-vdW-DF2": 0.03, "r²SCAN+rVV10": 0.04, "optB88-vdW": 0.05, "RPBE": 0.04}}, "top_above_the_free_molecule_eV": {"covered": {"rev-vdW-DF2": -0.3, "r²SCAN+rVV10": -0.35, "optB88-vdW": -0.14, "RPBE": 0.63, "range": "0.98 eV, 276% of their mean size (0.21 eV without RPBE)", "signs": "differ, but only by RPBE's"}, "clean": {"rev-vdW-DF2": -0.82, "r²SCAN+rVV10": -0.87, "optB88-vdW": -0.64, "RPBE": -0.18}}, "top_above_the_products_eV": {"covered": {"rev-vdW-DF2": 0.56, "r²SCAN+rVV10": 0.65, "optB88-vdW": 0.63, "RPBE": 0.46, "range": "0.19 eV, 33% of their mean size (0.09 eV without RPBE)"}, "clean": {"rev-vdW-DF2": 0.54, "r²SCAN+rVV10": 0.65, "optB88-vdW": 0.64, "RPBE": 0.54}}, "reaction_energy_eV": {"covered": {"rev-vdW-DF2": -0.56, "r²SCAN+rVV10": -0.65, "optB88-vdW": -0.63, "RPBE": -0.45, "range": "0.20 eV, 35% of their mean size (0.09 eV without RPBE)", "signs": "agree"}, "clean": {"rev-vdW-DF2": -0.51, "r²SCAN+rVV10": -0.61, "optB88-vdW": -0.59, "RPBE": -0.5}}, "rise_of_the_top_from_the_clean_face_eV": {"rev-vdW-DF2": 0.52, "r²SCAN+rVV10": 0.53, "optB88-vdW": 0.49, "RPBE": 0.81, "range": "0.32 eV, 54% of their mean size (0.04 eV without RPBE)", "signs": "agree"}, "rates": {"about": "By transition-state theory, at kT/h over the highest in free energy of the top and the two sides, with no tunnelling, diffusion or count of equivalent paths. Where two fragments meet, a constant is per site, and is to be multiplied by both coverages. The adsorbate's atoms vibrate harmonically on a rigid slab, with imaginary modes and those under 50 cm⁻¹ raised to that, which understates the entropy of what is loosely bound. They leave out the layer's own vibrations and the entropy of its arrangements.", "°C": [200, 300, 400], "forward": {"rev-vdW-DF2_zero_point_change_to_the_top_eV": -0.03, "rev-vdW-DF2_prefactor_over_the_top_at_300_°C_per_s": "7.2e+12", "log10_rate_constant_per_s": {"rev-vdW-DF2": [13.0, 13.1, 13.1], "r²SCAN+rVV10": [13.0, 13.1, 13.1], "optB88-vdW": [13.0, 13.1, 13.1], "RPBE": [13.0, 13.1, 13.1], "range": [0.0, 0.0, 0.0], "range_without_RPBE": [0.0, 0.0, 0.0]}}, "backward": {"rev-vdW-DF2_zero_point_change_to_the_top_eV": -0.05, "rev-vdW-DF2_prefactor_over_the_top_at_300_°C_per_s": "7.2e+12", "log10_rate_constant_per_s": {"rev-vdW-DF2": [7.2, 8.3, 9.0], "r²SCAN+rVV10": [6.3, 7.5, 8.4], "optB88-vdW": [6.5, 7.7, 8.5], "RPBE": [8.4, 9.3, 9.9], "range": [2.1, 1.8, 1.5], "range_without_RPBE": [0.9, 0.8, 0.6]}}, "from_the_gas": {"about": "Of an ideal gas that is trapped at every collision, and then either leaves or takes this step, on 15 sites a nm². It assumes a free way to where the path begins, which may be a ready hole in the layer, so the real chance may be orders of magnitude lower.", "collisions_per_site_and_s_at_10_Pa": [14000.0, 13000.0, 12000.0], "log10_chance_per_collision_if_the_way_in_is_free": {"rev-vdW-DF2": [-0.4, -0.7, -0.9], "r²SCAN+rVV10": [-0.2, -0.4, -0.6], "optB88-vdW": [-1.8, -2.0, -2.1], "RPBE": [-10.0, -8.7, -7.9], "range": [9.8, 8.3, 7.3], "range_without_RPBE": [1.6, 1.6, 1.5]}}}, "in_rev-vdW-DF2": {"apart": {"SiH4*": "Si to 2 Nb and 1 Si; H to 1 Nb (×2)", "H*": "H to 1 Nb and 1 Si", "SiH3*": "Si to 1 Nb and 1 Si; H to 1 Nb"}, "along_the_path": {"before": {"eV_against_the_top_on_the_structures_mesh": 0.0, "parting_Si1–H4_Å": 1.82, "bonded": "Si to 2 Nb and 1 Si; H to 1 Nb (×2)"}, "top": {"eV_against_the_top_on_the_structures_mesh": 0.0, "parting_Si1–H4_Å": 1.98, "bonded": "Si to 2 Nb and 1 Si; H to 1 Nb (×2)"}, "after": {"eV_against_the_top_on_the_structures_mesh": -0.22, "parting_Si1–H4_Å": 2.97, "bonded": "Si to 2 Nb and 1 Si; H to 1 Nb; H to 1 Nb and 1 Si"}}, "at_the_top": {"bonds_to_the_slab_Å": {"Si1–Nb(s)": [2.61, 2.77], "Si1–Si(s)": [2.75], "H3–Nb(s)": [1.94], "H4–Nb(s)": [1.83]}, "own_bonds_Å": {"Si1–H2": 1.51, "Si1–H3": 1.66, "Si1–H5": 1.51}, "bader_charge_e": -0.64, "bader_charges_e": {"Si1": 1.65, "H2": -0.65, "H3": -0.6, "H4": -0.38, "H5": -0.65}, "work_function_eV": {"the_layer_alone": 3.46, "with_it": 3.55}, "wavenumbers_cm-1": "225i 169 220 283 419 484 531 687 747 944 1275 1377 1655 2016 2070", "to_the_nearest_spectators_Å": ["H4–H(l) 1.92", "H5–H(l) 2.10", "H3–H(l) 2.37"], "structure_Å": "Si1 0.00 0.00 0.99; H2 -1.27 -0.48 1.66; H3 -0.51 1.53 0.61; H4 1.38 -1.42 0.89; H5 0.78 0.49 2.18; Nb(s) -0.21 1.54 -1.31; Nb(s) 1.16 -1.35 -0.92; Si(s) 2.17 1.00 -0.36; H(l) 2.58 -1.74 2.36; H(l) 2.82 0.33 2.63; H(l) -2.46 2.77 1.16"}}, "notes": ["In RPBE the reactant lies above the free molecule at this structure, so barriers and rates from that state mean little there."], "doubts": ["The barrier to getting through the layer from the gas has no estimate here, and may be what limits this step.", "Some of these results are doubtful; see the notes after them."], "notes_on_the_results": {"doubts": ["On PET-MAD 6 of 56 starts of SiH4* broke up, so it may split where it reaches the slab, as most of those starts put it in a ready hole in the layer. Its state is only the lowest that stayed whole.", "In rev-vdW-DF2 1 of 2 starts of SiH4* on the clean face didn't stay as they were. The lowest of those became SiH3* + H*, 0.02 eV below the given state, which may be short-lived."]}, "run_times": ["a search for a fragment's layers with the learned potential PET-MAD (195 atoms): 8,173 s on 16 vCPUs (AMD EPYC).", "anneals by molecular dynamics, and relaxations with a learned potential, and not DFT (141 atoms): 118 s on one shared H100.", "relaxations with a learned potential, and not DFT (141 atoms): 2 s on one shared H100.", "rev-vdW-DF2 relaxation of a slab in our DFT code, 5 runs (141 atoms): 140 to 587 s each on 16 vCPUs (AMD EPYC, Intel Xeon).", "rev-vdW-DF2 single point on a slab in our DFT code, with a search for lower electronic states, 3 runs (141 to 146 atoms): 25 to 388 s each on 16 vCPUs (AMD EPYC, Intel Xeon).", "a search for a fragment's poses with the learned potential PET-MAD (92 atoms): 183 s on 16 vCPUs (AMD EPYC).", "a search for a step's saddles with the learned potential PET-MAD, 2 runs (92 to 146 atoms): 335 to 1,859 s each on 16 vCPUs (AMD EPYC, Intel Xeon).", "a search for a fragment's poses among spectators with the learned potential PET-MAD (146 atoms): 1,325 s on 16 vCPUs (AMD EPYC).", "rev-vdW-DF2 search for a saddle and its ends in our DFT code, with the learned potential PET-MAD choosing the steps (146 atoms): 679 s on 16 vCPUs (AMD EPYC).", "r²SCAN+rVV10 single point on a slab in our DFT code, with a search for lower electronic states, 2 runs (141 to 146 atoms): 173 to 207 s each on 16 vCPUs (AMD EPYC).", "optB88-vdW single point on a slab in our DFT code, with a search for lower electronic states, 2 runs (141 to 146 atoms): 76 to 124 s each on 16 vCPUs (AMD EPYC, Intel Xeon).", "RPBE single point on a slab in our DFT code, with a search for lower electronic states, 2 runs (141 to 146 atoms): 48 to 77 s each on 16 vCPUs (AMD EPYC).", "rev-vdW-DF2 force constants of an adsorbate by finite differences in our DFT code (146 atoms): 664 s on 16 vCPUs (Intel Xeon)."]}